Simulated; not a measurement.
{"formula": "YNiGaAl3", "space_group": "Cmcm", "property": "relaxed structure and formation energy", "method": {"name": "r²SCAN", "program": "dft", "known_error": "On alloys and other crystals with few anions or none in our tests, it missed measured formation enthalpies by 0.05 eV per atom and volumes by 1.5% on average. Its competing phases and elements may have used any of our builds. Put on one zero, their energies agreed within 0.13 meV per atom in nine of ten, but about one magnetic run in fifty ended in another state."}, "notes": ["A learned potential took the relaxation's first steps, and DFT finished it. No distortion of lower symmetry was looked for, except any that an order of spins or orbitals brings, so the crystal may be unstable against one.", "The hull is built from a list of measured and predicted phases of these elements, in the same method. Most of those were relaxed by a learned potential and then loosely by DFT, which in a few left the potential's cell as it was.", "In our tests the cohesive energies of 22 transition metals missed by 0.4 eV per atom on average, and a compound carries its elements' errors in proportion.", "The states at the Fermi level are averaged over about 0.1 eV.", "A label such as Al1 counts that element's sites, in the structure's order.", "Our list of phases has no other structure of this formula, so none was compared."], "structure": {"cell": {"a": 4.017, "b": 15.288, "c": 6.624}, "sites": [["Y", "4c", 0, 0.3843, 0.25], ["Ni", "4c", 0, 0.7269, 0.25], ["Ga", "4a", 0, 0, 0], ["Al", "4c", 0, 0.5774, 0.25], ["Al", "8f", 0, 0.1903, 0.0538]], "relaxed_in": "r²SCAN", "before_relaxation": {"source": "a calculated one from the Open Quantum Materials Database", "space_group": "Cmcm", "cell": {"a": 4.05, "b": 15.35, "c": 6.653}, "sites": [["Y", "4c", 0, 0.3839, 0.25], ["Ni", "4c", 0, 0.7266, 0.25], ["Ga", "4a", 0, 0, 0], ["Al", "4c", 0, 0.5763, 0.25], ["Al", "8f", 0, 0.1896, 0.0534]]}}, "values": {"formation_energy_eV_per_atom": -0.605, "energy_above_hull_meV_per_atom": 23, "cohesive_energy_eV_per_atom": 4.34, "band_gap_eV": 0.0, "states_at_fermi_level_per_eV_per_atom": 0.33, "unenhanced_sommerfeld_coefficient_mJ_per_K2_per_mol_of_atoms": 0.79, "density_g_per_cm3": 4.87, "volume_Å3_per_atom": 16.95, "magnetic_order": "none", "dimensions_of_bonding": 3, "is_polar": false, "nearest_neighbours_Å": {"Ni–Al": 2.29, "Ga–Al": 2.86, "Y–Al": 2.95}, "neighbours": {"Y": "9 Al at 2.95 to 3.36 Å, 2 Ni at 3.13 Å and 4 Ga at 3.15 Å", "Ni": "7 Al (1 at 2.29, 2 at 2.38 and 4 at 2.46 Å) and 2 Y at 3.13 Å", "Ga": "6 Al (4 at 2.86 and 2 at 2.93 Å), 4 Y at 3.15 Å and 2 Ga at 3.31 Å [cuboctahedron]", "Al1": "1 Ni at 2.29 Å, 4 Ga at 2.86 Å, 4 Al at 2.95 Å and 3 Y (1 at 2.95 and 2 at 3.36 Å) [distorted cuboctahedron]", "Al2": "3 Ni (1 at 2.38 and 2 at 2.46 Å), 5 Al (1 at 2.60, 2 at 2.81 and 2 at 2.95 Å), 1 Ga at 2.93 Å and 3 Y (2 at 3.06 and 1 at 3.24 Å)"}, "shortest_distances_of_other_pairs_Å": {"Ni–Ni": 3.94}, "lowest_mixture_of_other_formulas": [{"formula": "YNiAl4", "space_group": "Cmcm", "share_of_atoms": 0.375, "formation_energy_eV_per_atom": -0.582, "structure_is_from": "the Materials Project"}, {"formula": "YNi3Al9", "space_group": "R32", "share_of_atoms": 0.271, "formation_energy_eV_per_atom": -0.553, "structure_is_by_analogy": true}, {"formula": "YGa2", "space_group": "P6/mmm", "share_of_atoms": 0.25, "formation_energy_eV_per_atom": -0.773, "structure_is_from": "the Materials Project"}, {"formula": "Ni2Al3", "space_group": "P-3m1", "share_of_atoms": 0.104, "formation_energy_eV_per_atom": -0.64, "structure_is_from": "the Materials Project"}], "energy_above_that_mixture_meV_per_atom": 23}, "notes_on_the_results": {"notes": ["The formation energy is relative to hcp Y (ferromagnetic in r²SCAN, unlike the real metal; the moments lower that metal by about 40 meV per Y atom), ferromagnetic fcc Ni, α-Ga and fcc Al.", "No lower state came from starting with parallel or opposed spins."]}, "run_times": {"relaxation_and_ground_state": ["The learned potential PET-OMat, first guess at the structure, which DFT may not use (12 atoms): 18 s on 4 vCPUs (AMD EPYC).", "r²SCAN single point, 8 runs (12 atoms): from 10 s (200 k-points, light settings) to 26 s (162 k-points, spin-polarised, light settings) on 4 vCPUs (AMD EPYC), summing to 2.3 min.", "r²SCAN single point, 5 runs: from 8 s (12 atoms, 480 k-points) to 24 s (24 atoms, 96 k-points, spin-polarised, light settings) on 16 vCPUs (AMD EPYC), summing to 86 s.", "r²SCAN relaxation (12 atoms, 200 k-points, 5 steps): 11 s on 16 vCPUs (AMD EPYC).", "r²SCAN single point with band energies (12 atoms, 240 k-points, bands at 217 k-points): 8 s on 16 vCPUs (AMD EPYC).", "Together these used 38 vCPU-minutes."]}}